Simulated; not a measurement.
{"material": "amorphous Ge₃₂Sb₁₅Se₂₈Te₂₅", "nominal_atomic_percent": {"Ge": 32.0, "Sb": 15.0, "Se": 28.0, "Te": 25.0}, "how_its_cells_were_made": "A learned potential (a NEP) cooled 6 melts of about 100 atoms (starting temperature 1200 K) at 0.7 K/ps, under 0.3 GPa, and another, PET-MAD, annealed them. VASP, in r²SCAN+rVV10 without spin, then relaxed each glass's atoms and volume at 0 K. The melts were cooled under a load, which was chosen to bring six trial glasses near their measured densities. So fast a quench leaves more disorder than a real glass has, and the composition may really crystallise or unmix.", "cells": 6, "density": {"method": "The volume that VASP's r²SCAN+rVV10 gave after the learned potential's quench.", "known_error": "It was about 4% under the measured density in 32 chalcogenide glasses and films.", "g_per_cm3": 5.3}, "thermal_conductivity": {"method": "Calculated by the harmonic theory of Allen and Feldman, in r²SCAN+rVV10 without spin, by our plane-wave PAW DFT code. That relaxed each cell's atoms again at its volume, to 0.003 eV/Å, and found its force constants by perturbation theory, at 300 eV and Γ. They were interpolated to 4×4×4 wavevectors, with the long-ranged forces of the Born charges. Those forces are left out in cells 2, 3, 4 and 5, where the filled and empty levels at that k-point, which may be a defect's, lie within 0.5 eV, and the levels there are smeared by 0.05 eV. A mode's diffusivity sums its couplings to the others by the heat flux, and we gave that sum's delta function a Gaussian's standard deviation of 0.34 to 0.36 meV, which is four spacings of the lower half of the modes. The modes have Bose–Einstein statistics, and the structure is frozen at every temperature. Anharmonicity, the long free paths of sound waves, any electrons' heat and a film's interfaces are left out.", "known_error": "It usually reads low, and it failed its check on changes. For about 35 chalcogenide glasses and films at room temperature, it gave a median of about 0.75 of the measured value, and 0.6 to 1.15 for eight in ten. Most bulk selenides read about 0.7, as did Ge₂Sb₂Te₅, the best-measured film, while one laboratory's films and two Te-rich glasses mostly read high. It followed the changes among bulk Ge–Ga–Se glasses, but among like tellurides it did worse than assuming none. Other temperatures are unchecked, and many such glasses soften or crystallise below 600 K.", "numerical_tests": "In tests on about ten chalcogenide cells, another k-point moved the value at 300 K by up to 4%, and the recommended 500 eV by about 1% at most. Leaving out the Born charges' forces lowered it by 2 to 6%. VASP's force constants, with our own sum, gave 7% more in one cell. Twice the atoms moved GeSe₂'s by −1 ± 3%.", "cautions": ["Some of these results are doubtful; see the notes after them."], "at_300_k_w_per_m_k": 0.164, "its_standard_error_over_the_cells": 0.004, "by_cell_at_300_k_w_per_m_k": {"1": 0.159, "2": 0.172, "3": 0.171, "4": 0.164, "5": 0.147, "6": 0.168}, "thermal_diffusivity_at_300_k_mm2_per_s": 0.123, "by_temperature_w_per_m_k": {"100 K": 0.151, "150 K": 0.158, "200 K": 0.161, "250 K": 0.163, "300 K": 0.164, "400 K": 0.164, "500 K": 0.165, "600 K": 0.165}, "notes_on_the_results": {"cautions": ["In cell 2, some interpolated modes away from Γ are imaginary, and are left out."]}}, "minimum_thermal_conductivity": {"method": "Cahill and Pohl's formula, for comparison, with the speeds of sound from Voigt's averages of VASP's r²SCAN+rVV10 elastic constants. For those a learned potential proposed how the ions follow a strain.", "known_error": "It reads high. For about 35 chalcogenides, the value at 300 K was a median 1.3 times the measured one, and 1.1 to 2.1 for eight in ten. Such cells' Young's moduli average about 14% under the measured ones, so the speeds are probably a little low.", "longitudinal_and_transverse_speeds_km_per_s": [2.51, 1.4], "at_300_k_w_per_m_k": 0.3, "at_high_temperature_w_per_m_k": 0.31}, "thermodynamics": {"method": "Our harmonic sums over the same r²SCAN+rVV10 modes of our DFT code, at constant volume.", "known_error": "They weren't checked against measurements. They leave out anharmonicity, expansion, the glass transition and the configurational entropy.", "heat_capacity_j_per_g_k": {"100 K": 0.199, "150 K": 0.228, "200 K": 0.241, "250 K": 0.248, "300 K": 0.252, "400 K": 0.256, "500 K": 0.258, "600 K": 0.259}, "vibrational_entropy_at_300_k_j_per_k_and_mole_of_atoms": 44.2, "zero_point_energy_mev_per_atom": 22.4}, "vibrations": {"method": "Our sums over the same harmonic r²SCAN+rVV10 modes and Allen–Feldman diffusivities of our DFT code, with the cells pooled. A participation ratio is 1 where all atoms share a mode's energy equally.", "known_error": "They weren't checked against measurements. In four cells of various glasses, VASP's wavenumbers agreed within about 5 cm⁻¹ (root mean square). So small a cell describes the lowest band poorly, and overstates a localised mode's participation ratio.", "columns": ["per cent of the modes", "their mean diffusivity in mm²/s", "per cent of the conductivity at 300 K", "their mean participation ratio at Γ", "per cent of the infrared intensity at Γ, by the Born charges of cells 1 and 6"], "by_wavenumber_per_cm": {"0 to 20": [2.1, 0.584, 10.3, 0.31, 0.4], "20 to 40": [8.7, 0.312, 22.9, 0.46, 2.5], "40 to 60": [12.7, 0.221, 23.7, 0.48, 3.9], "60 to 80": [13.6, 0.159, 18.2, 0.47, 7.8], "80 to 100": [11.4, 0.107, 10.2, 0.41, 10.6], "100 to 120": [7.5, 0.071, 4.4, 0.28, 9.0], "120 to 140": [6.8, 0.054, 3.0, 0.22, 11.3], "140 to 160": [7.0, 0.044, 2.5, 0.19, 13.3], "160 to 180": [6.9, 0.035, 1.9, 0.17, 7.8], "180 to 200": [5.9, 0.023, 1.1, 0.12, 10.8], "200 to 220": [6.3, 0.019, 0.9, 0.11, 7.5], "220 to 240": [3.9, 0.016, 0.5, 0.1, 4.7], "240 to 260": [3.5, 0.009, 0.2, 0.07, 4.2], "260 to 280": [2.8, 0.007, 0.1, 0.05, 3.8], "280 to 300": [0.8, 0.002, 0.0, 0.03, 2.3], "300 to 320": [0.1, 0.0, 0.0, 0.02, 0.3]}}, "run_times": ["r²SCAN+rVV10 relaxation, perturbation theory with a field and Allen–Feldman sums in our DFT code, 2 runs (96 to 101 atoms): 692 to 1,110 s each on 16 vCPUs (AMD EPYC).", "r²SCAN+rVV10 relaxation, perturbation theory and Allen–Feldman sums in our DFT code, 4 runs (99 to 101 atoms): 841 to 1,005 s each on 16 vCPUs (AMD EPYC)."]}